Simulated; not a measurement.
{"formula": "Co3Al2Si3", "space_group": "P-1", "property": "magnetic moments under pressure", "method": {"name": "r²SCAN, from cells of slightly less and more volume with the shape and atoms relaxed, at 0 K", "program": "dft", "known_error": "In our tests of r²SCAN on three strongly magnetic metals, the net moment's fall with pressure was within 12% of the measured one in two of them, but three times too small in YFe₂, and in 29 crystals whose d ln m/d ln V was 1 or more, another meta-GGA found no magnetic order in half, and typically differed by a factor of two in the rest."}, "notes": ["The remaining notes are on the crystal's structure and ground state.", "r²SCAN puts the magnetic metals Cr, Fe and Co too low in energy beside many of their compounds, so one that has been made can seem unstable, most of all where that element is among its competing phases."], "caution": "The crystal's structure or ground state is in some doubt; see the notes after the results.", "values": {"log_moment_slope_with_log_volume": 2.75, "hydrostatic_bulk_modulus_GPa": 163}, "structure": {"cell": {"a": 4.662, "b": 6.259, "c": 7.346, "alpha": 97.48, "beta": 108.44, "gamma": 103.81}, "sites": [["Co", "2i", 0.0152, 0.2998, 0.4148], ["Co", "2i", 0.1374, 0.3191, 0.0622], ["Co", "2i", 0.3838, 0.0071, 0.2219], ["Al", "2i", 0.0904, 0.65, 0.2767], ["Al", "2i", 0.3956, 0.675, 0.0083], ["Si", "2i", 0.1497, 0.9884, 0.8709], ["Si", "2i", 0.2701, 0.0468, 0.5127], ["Si", "2i", 0.4569, 0.5903, 0.6474]], "relaxed_in": "r²SCAN", "starting_structure": "a guess, made by putting other elements into another crystal's structure, and relaxing or resizing it with learned potentials"}, "ground_state": {"method": "r²SCAN", "program": "dft", "energy_above_hull_meV_per_atom": 113, "magnetic_order": "ferromagnetic", "kind_of_order_is_decided_in_this_method": false}, "notes_on_the_results": {"notes": ["With 2% less and more volume (steps of 0.02 in ln V), and the shape and atoms relaxed, in the same magnetic order, the pressure changes by +3.43 and −3.10 GPa, which is a bulk modulus of 163 GPa. Each 1% of volume changes a by 0.21%, b by 0.40% and c by 0.40%, and the angles too.", "The integral of the spin density's size, which is 0.17 μB per atom, changes by −5.38% when squeezed and by +5.64% when stretched, so d ln m/d ln V is 2.75. The net moment changes by −0.044 and +0.046 μB per formula unit.", "The remaining notes are on the crystal's structure and ground state.", "The magnetic order is undecided, since the lowest states are too close to rank with confidence. DFT often gives a metal weak moments that the real one lacks, so this one's may not be real."]}, "run_times": {"this_property": ["r²SCAN relaxation in a fixed cell, 11 runs (16 atoms, 528 k-points, spin-polarised): from 70 s (2 steps) to 3.4 min (6 steps) on 16 vCPUs (AMD EPYC), summing to 24 min."]}}